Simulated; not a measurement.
{"material": "amorphous Al₇₇Ti₂₃ oxide", "family": "amorphous high-κ oxides", "design": {"base": "Al", "second": "Ti", "second_percent": 23, "third": null, "third_percent": 0, "fourth": null, "fourth_percent": 0, "nitrogen": 0}, "nominal_atomic_percent": {"Al": 29.45, "O": 61.76, "Ti": 8.8}, "method": "One cell of this glass, which learned potentials quenched from the melt and DFT then relaxed. One cell's values scatter about the glass's. Springs kept the hot anions from pairing. So fast a quench leaves more disorder than a real glass has, and the composition may really crystallise or unmix. VASP then calculated the cells in r²SCAN+rVV10 at one k-point, without spin. A cell counts as relaxed if no force is over 0.15 eV/Å. A learned potential proposes how the ions follow a strain or a field, and directions in which it slides are pinned. That can leave one cell's modulus a fifth too high. The moduli are Voigt's averages, an upper bound. Neighbours are counted within 1.32 times the cation's usual distance to its three nearest anions, and their means are over the cations. The mean bond length averages each kind of bond's median. The formation energy is from the elements' crystals and molecules, whose runs had their own cutoff and k-meshes, with no correction. The electrons' responses are plain r²SCAN's. The spectrum is of independent electrons on a finer mesh, with the empty bands raised by HSE06's shift. Tauc's line is fitted where α is 30,000 to 200,000 per cm, and no gap is given where it ends well below the cells' lowest transitions. The index is at 633 nm, from ε∞ in a finite field, with that spectrum's dispersion.", "check_against_measurements": {"summary": "Against measurements on dense films and bulk glasses of oxides and oxynitrides, this method's mean error, and its root-mean-square error in a change, were: density 1% low and 5% (45 cases); Young's modulus 18% low and 21% (29 cases); index 1% high and 3% (34 cases); dielectric constant κ 3% low and 37% (76 cases); Tauc gap 13% low and 23% (31 cases, and 1 with no value). Over amorphous materials of all sorts, they were 1% high and 2% for 50 bond lengths, and 1% high and 13% for 53 coordination numbers. No formation energy or thermal conductivity was compared.", "properties": {"density": {"bar": "met", "least_change_taken_as_resolved": "12%"}, "Young's modulus": {"bar": "missed, with an error in a change of 21% (23% among films), against a bar of 11% and 64% for predicting no change", "least_change_taken_as_resolved": "26%"}, "refractive index": {"bar": "missed, with an error in a change of 4.1% among films, against a bar of 3.5% and 19% for predicting no change", "least_change_taken_as_resolved": "7%"}, "dielectric constant κ": {"bar": "missed, with an error in a change of 37% (45% among films), against a bar of 15% and 90% for predicting no change", "least_change_taken_as_resolved": "57%"}, "Tauc gap": {"bar": "missed, with an error in a change of 23%, against a bar of 9% and 39% for predicting no change", "least_change_taken_as_resolved": "26%"}, "mean bond length": {"bar": "missed, with an error in a change of 2.7% among films, against a bar of 2% and 22% for predicting no change", "least_change_taken_as_resolved": "4%"}, "mean coordination number": {"bar": "missed, with an error in a change of 13% (15% among films), against a bar of 10% and 69% for predicting no change", "least_change_taken_as_resolved": "17%"}}}, "atoms_in_the_cell": {"Al": 30, "O": 63, "Ti": 9}, "density_g_per_cm3": 3.259, "youngs_modulus_gpa": 146.723, "mean_coordination": 4.744, "mean_bond_length_angstrom": 1.841, "formation_energy_ev_per_atom": -3.23, "bulk_modulus_gpa": 118.453, "shear_modulus_gpa": 56.713, "failures": [], "structure_from_the_learned_potential": {"cubic_cell_side_angstrom": 10.458, "positions_angstrom": {"Al": [[5.524, 7.466, 0.283], [7.976, 5.823, 9.497], [0.164, 5.237, 0.656], [8.331, 0.962, 4.213], [1.624, 9.454, 7.177], [2.197, 3.973, 9.076], [2.14, 4.502, 6.039], [10.215, 0.202, 9.194], [9.504, 3.246, 9.568], [7.981, 6.598, 6.604], [1.803, 6.119, 3.314], [7.992, 4.168, 4.777], [4.942, 6.905, 2.83], [8.534, 3.482, 2.337], [4.849, 4.694, 0.107], [5.403, 3.796, 3.041], [9.258, 9.337, 6.414], [2.968, 9.659, 9.496], [0.998, 0.211, 4.687], [6.873, 3.221, 9.005], [3.889, 1.237, 4.599], [6.757, 9.016, 4.977], [6.057, 2.498, 5.788], [4.172, 1.863, 8.045], [8.445, 1.044, 0.833], [0.968, 2.056, 7.254], [6.375, 9.935, 2.022], [10.437, 8.375, 3.579], [7.337, 0.406, 7.555], [10.224, 7.534, 8.81]], "O": [[3.253, 7.54, 3.238], [8.26, 1.734, 2.411], [2.548, 2.631, 7.891], [9.56, 6.463, 10.378], [2.527, 2.705, 10.426], [1.927, 5.286, 7.595], [8.06, 8.139, 5.814], [5.445, 8.472, 1.752], [4.079, 10.09, 3.71], [1.044, 2.893, 2.265], [4.792, 3.443, 1.403], [6.679, 2.069, 7.558], [9.992, 9.539, 4.8], [8.688, 5.426, 5.651], [4.536, 1.526, 6.318], [4.687, 7.415, 9.211], [9.888, 8.95, 9.925], [5.11, 2.417, 4.098], [3.008, 8.868, 0.585], [2.195, 1.555, 4.396], [5.199, 9.291, 5.955], [3.77, 7.041, 6.31], [9.263, 4.019, 0.867], [1.456, 10.288, 8.891], [7.765, 9.88, 0.877], [8.949, 10.323, 7.971], [1.255, 9.614, 2.954], [6.196, 6.681, 6.973], [7.72, 0.052, 5.844], [5.702, 7.602, 4.29], [7.153, 10.063, 3.571], [4.95, 6.102, 1.226], [1.352, 5.793, 1.707], [6.435, 4.851, 9.804], [0.805, 3.308, 6.05], [6.353, 4.279, 5.752], [10.127, 1.429, 4.256], [0.584, 4.243, 9.702], [1.481, 7.198, 9.245], [7.67, 2.405, 4.993], [10.314, 1.987, 8.589], [3.9, 4.405, 6.19], [9.258, 8.039, 2.342], [6.337, 9.531, 8.212], [8.388, 4.229, 8.647], [7.237, 7.272, 10.454], [0.167, 8.429, 7.269], [7.122, 4.243, 3.056], [4.051, 0.591, 9.32], [0.887, 0.504, 6.51], [0.785, 7.078, 4.263], [3.446, 5.14, 9.563], [2.299, 9.334, 5.468], [5.026, 2.86, 9.34], [1.945, 4.646, 4.289], [8.678, 6.855, 8.179], [7.948, 2.117, 10.0], [9.542, 3.911, 3.719], [2.928, 0.807, 1.529], [5.575, 0.847, 1.297], [4.753, 5.313, 3.733], [10.204, 0.955, 0.443], [3.18, 8.777, 7.947]], "Ti": [[5.065, 5.588, 5.628], [2.9, 6.657, 8.422], [2.939, 9.408, 2.29], [5.284, 8.254, 7.598], [4.339, 1.766, 0.476], [1.419, 1.764, 1.032], [0.658, 3.035, 4.117], [3.806, 8.435, 5.018], [8.745, 8.206, 0.682]]}}, "structure_relaxed_by_dft": {"cubic_cell_side_angstrom": 10.464, "positions_angstrom": {"Al": [[5.538, 7.464, 0.287], [7.984, 5.821, 9.509], [0.167, 5.238, 0.657], [8.328, 0.964, 4.209], [1.626, 9.458, 7.179], [2.207, 3.981, 9.078], [2.139, 4.513, 6.038], [10.225, 0.196, 9.204], [9.518, 3.246, 9.576], [7.983, 6.6, 6.615], [1.812, 6.12, 3.312], [7.997, 4.171, 4.778], [4.937, 6.908, 2.828], [8.539, 3.482, 2.336], [4.854, 4.691, 0.104], [5.402, 3.801, 3.041], [9.26, 9.344, 6.422], [2.974, 9.661, 9.5], [0.995, 0.207, 4.693], [6.881, 3.225, 9.009], [3.89, 1.237, 4.599], [6.762, 9.022, 4.983], [6.061, 2.5, 5.787], [4.174, 1.865, 8.049], [8.443, 1.04, 0.831], [0.972, 2.062, 7.258], [6.372, 9.934, 2.022], [10.439, 8.372, 3.591], [7.347, 0.42, 7.559], [10.228, 7.534, 8.813]], "O": [[3.252, 7.539, 3.247], [8.27, 1.733, 2.41], [2.552, 2.636, 7.897], [9.572, 6.464, 10.384], [2.544, 2.715, 10.43], [1.924, 5.288, 7.6], [8.056, 8.145, 5.832], [5.448, 8.467, 1.754], [4.083, 10.098, 3.715], [1.042, 2.903, 2.256], [4.788, 3.445, 1.404], [6.681, 2.079, 7.557], [9.999, 9.537, 4.813], [8.685, 5.432, 5.653], [4.538, 1.52, 6.32], [4.692, 7.438, 9.227], [9.886, 8.952, 9.92], [5.108, 2.419, 4.098], [2.995, 8.893, 0.593], [2.193, 1.552, 4.389], [5.209, 9.282, 5.963], [3.759, 7.041, 6.298], [9.275, 4.015, 0.867], [1.458, 10.279, 8.891], [7.768, 9.88, 0.882], [8.959, 10.342, 7.971], [1.248, 9.618, 2.97], [6.193, 6.687, 6.982], [7.717, 0.054, 5.848], [5.703, 7.618, 4.284], [7.152, 10.067, 3.572], [4.951, 6.101, 1.224], [1.365, 5.791, 1.704], [6.442, 4.851, 9.812], [0.813, 3.309, 6.048], [6.352, 4.279, 5.746], [10.13, 1.423, 4.259], [0.595, 4.245, 9.714], [1.485, 7.201, 9.251], [7.674, 2.407, 4.993], [10.337, 1.988, 8.606], [3.899, 4.41, 6.202], [9.257, 8.047, 2.353], [6.352, 9.548, 8.225], [8.402, 4.232, 8.655], [7.248, 7.269, 0.003], [0.163, 8.438, 7.277], [7.125, 4.238, 3.056], [4.043, 0.597, 9.328], [0.899, 0.51, 6.514], [0.778, 7.065, 4.262], [3.467, 5.142, 9.544], [2.294, 9.335, 5.473], [5.034, 2.858, 9.348], [1.954, 4.642, 4.285], [8.677, 6.861, 8.188], [7.953, 2.117, 10.003], [9.55, 3.903, 3.72], [2.923, 0.827, 1.54], [5.572, 0.837, 1.296], [4.753, 5.318, 3.737], [10.203, 0.947, 0.446], [3.188, 8.781, 7.946]], "Ti": [[5.067, 5.593, 5.637], [2.901, 6.663, 8.419], [2.926, 9.433, 2.294], [5.299, 8.272, 7.613], [4.337, 1.769, 0.478], [1.419, 1.781, 1.016], [0.665, 3.029, 4.114], [3.806, 8.441, 5.015], [8.752, 8.21, 0.685]]}}, "run_times": ["melt and quench on the learned potential PET-MAD-S 1.6 (with VASP's single points, to correct its pressure), 6 runs (102 atoms): 6,067 to 7,527 s each on 4 vCPUs (AMD EPYC).", "r²SCAN+rVV10 relaxation in VASP, 6 runs (102 atoms): 240 to 584 s each on 16 vCPUs (AMD EPYC, Intel Xeon).", "r²SCAN response to a field in VASP, 4 runs (102 atoms): 639 to 1,443 s each on 16 vCPUs (AMD EPYC, Intel Xeon).", "r²SCAN+rVV10 force constants in VASP, 4 runs (102 atoms): 513 to 810 s each on 16 vCPUs (AMD EPYC).", "r²SCAN+rVV10 elastic constants in VASP, 6 runs (102 atoms): 678 to 1,417 s each on 16 vCPUs (AMD EPYC).", "HSE06 levels in VASP, 4 runs (102 atoms): 113 to 257 s each on 16 vCPUs (AMD EPYC).", "r²SCAN optical spectrum in VASP, 4 runs (102 atoms): 263 to 619 s each on 16 vCPUs (AMD EPYC, Intel Xeon)."]}